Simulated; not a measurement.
{"formula": "Rb3SmTb2Te6", "space_group": "C2/m", "property": "relaxed structure and formation energy", "method": {"name": "r²SCAN+rVV10", "program": "our DFT code"}, "notes": ["A learned potential took the relaxation's first steps, and DFT finished it. No distortion of lower symmetry was looked for, except any that an order of spins or orbitals brings, so the crystal may be unstable against one.", "The values with spin–orbit coupling rest on a further run, with no atom moved. All the others leave it out. In our tests on six compounds, our DFT code and VASP differed by 0.01 eV per atom on average in the coupling's effect on the formation energy.", "The hull is built from a list of measured and predicted phases of these elements, in the same method. Most of those were relaxed by a learned potential and then loosely by DFT, which in a few left the potential's cell as it was.", "A label such as Rb1 counts that element's sites, in the structure's order.", "The formation energy is relative to bcc Rb, rhombohedral Sm, hcp Tb (taken without spin, though weak 5d moments would lower that metal by about 20 meV per atom in r²SCAN with 4f frozen) and trigonal Te.", "Our list of phases has no other structure of this formula, so none was compared.", "Sm and Tb are calculated as trivalent, with their 4f electrons held in the core, so those moments and levels are left out. Their PAW files are pslibrary's, regenerated with an added f projector that was set by agreement with VASP.", "Holding 4f in the core leaves false steps in formation energy from one lanthanide to the next. The energy above the hull mostly cancels these steps. A frozen 4f shell overstates the lanthanides' contraction. In our r²SCAN tests against measured cells, insulators' volumes were typically 2% too large with Pr or Nd and 1 to 2% too small with Dy to Tm, against 0.5% too large with Y, La or Lu. Sm's empty 4f level may really lie below the conduction band, and narrow the gap.", "The gap in r²SCAN+rVV10 is typically 20 to 30% too narrow, by our tests.", "With spin–orbit coupling a gap in r²SCAN+rVV10 is usually too narrow, so it needn't be nearer the real one than the gap without.", "Its values with spin–orbit coupling are our DFT code's without it, plus the changes that VASP finds in r²SCAN, since our DFT code can't add it with our PAW files that hold 4f electrons in the core."], "structure": {"cell": {"a": 7.818, "b": 13.541, "c": 8.832, "beta": 107.16}, "sites": [["Rb", "2a", 0, 0, 0], ["Rb", "4g", 0, 0.3346, 0], ["Sm", "2d", 0, 0.5, 0.5], ["Tb", "4h", 0, 0.1669, 0.5], ["Te", "4i", 0.2307, 0, 0.7031], ["Te", "8j", 0.2364, 0.3315, 0.7037]], "relaxed_in": "r²SCAN+rVV10", "before_relaxation": {"source": "a calculated one from the Alexandria database", "space_group": "C2/m", "cell": {"a": 7.901, "b": 13.687, "c": 8.956, "beta": 107.1}, "sites": [["Rb", "2a", 0, 0, 0], ["Rb", "4g", 0, 0.3342, 0], ["Sm", "2d", 0, 0.5, 0.5], ["Tb", "4h", 0, 0.1668, 0.5], ["Te", "4i", 0.2299, 0, 0.7008], ["Te", "8j", 0.2356, 0.3315, 0.7011]]}}, "values": {"formation_energy_eV_per_atom": -1.661, "energy_above_hull_meV_per_atom": 0, "band_gap_eV": 1.55, "gap_is_direct": false, "least_direct_gap_eV": 2.14, "density_g_per_cm3": 5.54, "volume_Å3_per_atom": 37.23, "magnetic_order_without_4f_moments": "none", "formation_energy_with_spin_orbit_eV_per_atom": -1.647, "band_gap_with_spin_orbit_eV": 1.25, "least_direct_gap_with_spin_orbit_eV": 2.02, "dimensions_of_bonding": 3, "is_polar": false, "nearest_neighbours_Å": {"Tb–Te": 3.11, "Sm–Te": 3.14, "Rb–Te": 3.59}, "neighbours": {"Rb1": "6 Te (2 at 3.59 and 4 at 3.62 Å) [RbTe₆ octahedron, angles 77 to 103°]", "Rb2": "6 Te (2 at 3.60, 2 at 3.61 and 2 at 3.62 Å) [RbTe₆ octahedron, angles 77 to 103°]", "Sm": "6 Te (2 at 3.14 and 4 at 3.15 Å) [SmTe₆ octahedron, angles 87 to 93°]", "Tb": "6 Te at 3.11 Å [TbTe₆ octahedron]", "Te1": "2 Tb at 3.11 Å, 1 Sm at 3.14 Å and 3 Rb (1 at 3.59 and 2 at 3.61 Å)", "Te2": "2 Tb at 3.11 Å, 1 Sm at 3.15 Å and 3 Rb (1 at 3.60 and 2 at 3.62 Å)"}, "lowest_mixture_of_other_formulas": [{"formula": "RbTbTe2", "space_group": "R-3m", "share_of_atoms": 0.667, "formation_energy_eV_per_atom": -1.657, "structure_is_by_analogy": true}, {"formula": "RbSmTe2", "space_group": "R-3m", "share_of_atoms": 0.333, "formation_energy_eV_per_atom": -1.669, "structure_is_from": "the Materials Project"}], "energy_above_that_mixture_meV_per_atom": 0}, "notes_on_the_results": {"notes": ["Through its 6 Te, Sm shares edges with 6 Tb. Through its 6 Te, Tb shares edges with 3 Sm and 3 Tb. That count leaves out Rb.", "No moments survive from a start with parallel spins.", "The band gap is indirect, from Γ to the zone-boundary point k = (0, 1, 0). The least direct gap lies at a point near k = (0, 0.87, 0). Here k is in the reciprocal axes of the conventional cell.", "In VASP's r²SCAN, the gap with spin–orbit coupling is 1.29 eV, against 1.59 eV without it. Its band edges weren't searched for again with spin–orbit coupling, so its gap with that may be too wide."], "on_the_method": {"known_error": "On compounds with a large volume per atom in our tests, it missed measured formation enthalpies by 0.06 eV per atom and volumes by 1.7% on average. Its competing phases and elements may have used any of our builds. Put on one zero, their energies agreed within 0.13 meV per atom in nine of ten, but about one magnetic run in fifty ended in another state."}}, "run_times": {"relaxation_and_ground_state": ["The learned potential PET-OMat, first guess at the structure, which DFT may not use (12 atoms): 6 s on 4 vCPUs (Intel Xeon).", "Our DFT code, r²SCAN+rVV10 single point (12 atoms, 3×3×3 k-mesh, spin-polarised): 36 s on 4 vCPUs (Intel Xeon).", "Our DFT code, r²SCAN+rVV10 relaxation, 2 runs (12 atoms): 12 s (3×3×3 k-mesh, 5 steps) and 26 s (100 k-points, 2 steps) on 16 vCPUs (Intel Xeon).", "Our DFT code, r²SCAN+rVV10 single point with band energies, 3 runs (12 atoms, 3×3×3 k-mesh): from 14 s (bands at 39 k-points) to 22 s (bands at 53 k-points) on 16 vCPUs (Intel Xeon), summing to 56 s."]}}